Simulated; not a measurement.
{"formula": "BaSr2CuF8", "space_group": "P-1", "property": "effective masses", "method": {"name": "r²SCAN without spin–orbit coupling or phonons, as the bare bands' conductivity masses, averaged over each edge's carriers at 300 K", "program": "The DFT code and BoltzTraP2 26.3.1", "known_error": "We have no test on magnets or on bands as narrow as its electrons' and holes', whose masses depend strongly on the functional, and whose real carriers often hop as small polarons."}, "notes": ["A carrier's mass is the harmonic mean over directions.", "The distance to the next band is the least at one k-point, among the states within 0.1 eV of the edge.", "A density-of-states mass is that of one band with both spins which would hold as many carriers.", "The moments are held in their order, which a real crystal may have lost at 300 K. Another order, even of nearly the same energy, can halve or double a heavy mass.", "Values are capped at 50 mₑ. A heavier mass is only rough, and the interpolation's noise can make it far too light.", "Coordinates of k are in the reciprocal axes of the conventional cell.", "The remaining notes are on the crystal's structure and ground state.", "r²SCAN can choose the wrong magnetic order, or give one to a crystal that really has none."], "caution": "Some of these results are doubtful; see the notes after them.", "values": {"electron_mass_mₑ": 48, "electron_masses_by_direction_mₑ": {"at 6° from [1−10]": 27, "at 9° from the normal to the ab plane": 45, "at 17° from [110]": "over 50"}, "electron_density_of_states_mass_mₑ": 17, "effective_density_of_conduction_states_at_300_K_per_cm3": 1.7e+21, "conduction_bottom_at": "near k = (0.2, 0.28, −0.01)", "distance_to_the_next_conduction_band_of_its_spin_eV": 3.12, "distance_to_the_conduction_bottom_of_the_other_spin_eV": 3.05, "hole_mass_mₑ": 22, "hole_masses_by_direction_mₑ": {"along a": 8.2, "at 7° from b": "over 50", "normal to the ab plane": "over 50"}, "hole_density_of_states_mass_mₑ": 10, "effective_density_of_valence_states_at_300_K_per_cm3": 8.1e+20, "valence_top_at": "zone-boundary point k = (0, 0, 0.5)", "distance_to_the_next_valence_band_of_its_spin_eV": 0.24, "distance_to_the_valence_top_of_the_other_spin_eV": 0.11}, "structure": {"cell": {"a": 4.219, "b": 5.779, "c": 8.136, "alpha": 83.44, "beta": 87.73, "gamma": 84.07}, "sites": [["Ba", "1a", 0, 0, 0], ["Sr", "2i", 0.4874, 0.4723, 0.2633], ["Cu", "1b", 0, 0, 0.5], ["F", "2i", 0.0391, 0.3299, 0.7565], ["F", "2i", 0.054, 0.1757, 0.2927], ["F", "2i", 0.3709, 0.7796, 0.473], ["F", "2i", 0.4818, 0.2669, 0.0145]], "relaxed_in": "r²SCAN", "starting_structure": "a calculated one from the Alexandria database"}, "ground_state": {"method": "r²SCAN", "program": "dft", "energy_above_hull_meV_per_atom": 76, "magnetic_order": "ferromagnetic", "kind_of_order_is_decided_in_this_method": false}, "notes_on_the_results": {"notes": ["The conduction band comes within 0.02 eV of its bottom at Γ too.", "Electrons, whose edge lies at a point near k = (0.2, 0.28, −0.01): 27.3 mₑ at 6° from [1−10], 44.7 at 9° from the normal to the ab plane and 250 at 17° from [110], with a harmonic mean of 47.7. Their band comes within 0.02 eV of that edge at Γ, where the gap counts as direct. Their density-of-states mass, that of one band with both spins which would hold as many carriers as all their valleys do, is 16.8 mₑ. At the edge's own wavevector, the next band of its spin lies 3.97 eV higher. Among the states within 0.1 eV of the edge, that vertical distance falls to about 3.12 eV. The other spin's edge lies about 3.05 eV higher.", "The valence band comes within 0.02 eV of its top at Γ too.", "Holes, whose edge lies at the zone-boundary point k = (0, 0, 0.5): 8.25 mₑ along a, 95 at 7° from b and 600 normal to the ab plane, with a harmonic mean of 22.5. Their band comes within 0.02 eV of that edge at Γ, where the gap counts as direct. Their density-of-states mass, that of one band with both spins which would hold as many carriers as all their valleys do, is 10.2 mₑ. At the edge's own wavevector, the next band of its spin lies 0.33 eV lower. Among the states within 0.1 eV of the edge, that vertical distance falls to about 0.24 eV. The other spin's edge lies about 0.11 eV lower.", "HSE06 puts the conduction bottom at Γ, so the electrons' masses may differ from these.", "HSE06 puts the valence top at zone-boundary point k = (0.5, 0, 0.5), so the holes' masses may differ from these.", "The gap of these bands, 2.42 eV, is well under HSE06's, 5.43, but HSE06 can overstate the gaps of such compounds, so either may be the nearer.", "The remaining notes are on the crystal's structure and ground state.", "The magnetic order is undecided, since the lowest states are too close to rank with confidence.", "Without a U, the gap in r²SCAN of a compound with moments on an open d shell can be several times too narrow."]}, "run_times": {"this_property": ["r²SCAN single point with band energies, 5 runs (12 atoms, 216 k-points, spin-polarised): from 19 s (bands at 1 k-point) to 49 s (bands at 320 k-points) on 16 vCPUs (AMD EPYC), summing to 2.9 min.", "BoltzTraP2, band interpolation and Boltzmann transport (12 atoms, 5 bands, 212 irreducible k-points): 4 s on 4 vCPUs (Intel Xeon).", "Together these used 46 vCPU-minutes."]}}